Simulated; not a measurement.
{"formula": "TlPbPuBr6", "space_group": "P-31c", "property": "refractive index and optical absorption", "method": {"name": "r²SCAN+rVV10 by independent particles, moved to HSE06's gap, without excitons, local fields, phonons or spin–orbit coupling", "program": "dft", "known_error": "We have no test on magnets, and in our tests on 54 other crystals with direct gaps over 1.2 eV, it missed the refractive index measured below the gap by 3% on average."}, "notes": ["Spin–orbit coupling, which is left out, splits a partly filled f shell, and may change the gap and this spectrum markedly.", "The onsets share the error of HSE06's gap. We have no test on such magnets, and in our tests on four magnetic dioxides of actinides HSE06 missed the measured gap by 0.3 eV on average.", "The remaining notes are on the crystal's structure and ground state.", "A partly filled 5f shell has several states in r²SCAN, and a calculation can end in one that is up to 0.1 eV per atom above the lowest, with another gap and another ranking of the magnetic orders.", "r²SCAN puts the filled 5f levels of plutonium too high and the empty ones too low, so the real gap may be much wider than r²SCAN's, as it was by 1.5 to 2 eV in our tests of three dioxides.", "With spin–orbit coupling a gap in r²SCAN+rVV10 is usually too narrow, so it needn't be nearer the real one than the gap without.", "r²SCAN+rVV10 can choose the wrong magnetic order, or give one to a crystal that really has none."], "caution": "Some of these results are doubtful; see the notes after them.", "structure": {"cell": {"a": 7.649, "c": 13.436}, "sites": [["Tl", "2b", 0, 0, 0], ["Pb", "2c", "1/3", "2/3", 0.25], ["Pu", "2d", "2/3", "1/3", 0.25], ["Br", "12i", 0.0141, 0.3715, 0.6269]], "relaxed_in": "r²SCAN+rVV10", "starting_structure": "a calculated one from the Alexandria database"}, "values": {"refractive_index_at_long_wavelengths": 1.88, "electronic_permittivity": 3.54, "refractive_index_at_589_nm": 1.92, "refractive_index_at_589_nm_by_polarisation": {"across c": 1.94, "along c": 1.89}, "birefringence_at_long_wavelengths": 0.04, "birefringence_at_589_nm": 0.044, "abbe_number": 30, "onset_of_direct_absorption_at_1_per_μm_eV": 4.56, "onset_above_band_gap_eV": 1.4, "onset_of_direct_absorption_at_10_per_μm_eV": 5.51, "direct_absorption_at_589_nm_per_μm": 0, "efficiency_of_an_ideal_solar_cell_0.5_μm_thick_by_direct_absorption_percent": 0.2}, "ground_state": {"method": "r²SCAN+rVV10", "program": "dft", "energy_above_hull_meV_per_atom": 56, "magnetic_order": "antiferromagnetic"}, "notes_on_the_results": {"notes": ["Every transition is moved up by 2.05 eV, which makes the least direct gap 3.18 eV, as in HSE06. That is also its band gap, to within 0.02 eV.", "The transition across r²SCAN+rVV10's least direct gap is forbidden or nearly so: its Kane energy 2|p|²/m is under 0.01 eV. The first transition at that point whose mean Kane energy is 1 eV or more lies 2.66 eV higher.", "Direct absorption that is under 1 per μm, but can still matter in a thick piece, begins at the least direct gap of 3.18 eV.", "Some polarisation reaches 1 per μm at 4.42 eV, and at 4.66 eV all of them do, a spread of 0.24 eV. By axis, it is first reached at 4.54 eV across c and 4.61 eV along c.", "Up to 10 eV, the mean ε₂, smoothed by 0.1 eV, has peaks of 6.1 at 6.9 eV and 7.7 at 7.8 eV.", "Sunlight (AM1.5G) offers 1.2 mA/cm² above the band gap of 3.16 eV, of which a film 500 nm thick on a mirror, with no reflection at its front, absorbs 0.1. With only the radiative loss of a perfect absorber with that gap, a film's efficiency would be 0.2%. That is as uncertain as the absorption near the edge.", "The shift exceeds the gap that it corrects, so the strength of the absorption near the edge is uncertain. Where that absorption is strong, the index is uncertain too, even at long wavelengths. In a magnet one shift for all transitions is crude, and those within an ion's own shell, which colour many such crystals, are missing. Its magnetic order, with its orbitals, has less symmetry than the given structure, and so adds to any difference between polarisations. Domains, or warmth, would average that part out. With Tl, Pb and Pu, spin–orbit coupling could lower the edge by anything from almost nothing to about 1.2 eV, and no value from this spectrum is corrected for that. If p, d or f levels of Tl, Pb and Pu form a band edge, spin–orbit coupling mixes them, which can brighten a weak or forbidden transition, though not one that parity forbids, and can shrink the spread between polarisations. r²SCAN+rVV10 misplaces the f levels of Pu, so the transitions from or to them are unreliable.", "The order of its spins splits polarisations that the given structure makes alike, so the spread of the onsets is unsure, and the birefringence may owe something to that order.", "The remaining notes are on the crystal's structure and ground state.", "The ground state's moments on plutonium are the spins alone, without the orbital moments that spin–orbit coupling brings. The real moments on plutonium, and their order, may be quite different, or they may vanish.", "In its magnetic order, a distortion shifts atoms by up to 0.02 Å, which is averaged out in the structure that is given.", "The ground state's band edges weren't searched for again with spin–orbit coupling, so its gap with that may be too wide."]}, "run_times": {"this_property": ["HSE06 single point with band energies, 2 runs (36 atoms, 4 k-points, bands at 6 k-points, spin-polarised): 66 to 78 min each on 32 vCPUs (Intel Xeon).", "PBEsol+U single point, 2 runs (36 atoms, 2 k-points, spin-polarised): 60 s to 2.1 min each on 4 vCPUs (Intel Xeon).", "PBEsol+U search for the lowest filling of the orbitals (36 atoms, 2 k-points, spin-polarised, light settings): 5.3 min on 4 vCPUs (Intel Xeon).", "r²SCAN+rVV10 single point with independent-particle optics, 2 runs (36 atoms, 45 k-points, spin-polarised): 5.5 min (1 k-point for the optics, 109 empty bands) and 1.7 h (276 empty bands, k·p interpolation between the k-points) on 16 vCPUs (Intel Xeon).", "Together these used 107 vCPU-hours."]}}